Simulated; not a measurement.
{"formula": "FeNi14Pd", "space_group": "Amm2", "property": "plasma frequency and Fermi velocity", "method": {"name": "r²SCAN", "program": "The DFT code and BoltzTraP2 26.3.1", "known_error": "In our tests on 28 metals, its plasma frequencies missed the measured ones by 13% in the median and were mostly too high, most of all in the magnets Fe and FeSn, at 1.7 and 2.6 times the measured."}, "notes": ["BoltzTraP2 interpolated the bands from 3726 irreducible k-points. The sums over the Fermi surface are at 300 K, without spin–orbit coupling. The plasma frequency is Drude's, unscreened. All electrons are taken to have one mean free path λ, which isn't calculated. Correlations that make electrons heavier are left out.", "These are the figures of the magnetic order that is given, and can change much with that order.", "The remaining notes are on the crystal's structure and ground state.", "r²SCAN puts the magnetic metals Cr, Fe and Co too low in energy beside many of their compounds, so one that has been made can seem unstable, most of all where that element is among its competing phases.", "r²SCAN can give a metal moments that are too large, or that the real one lacks, and can choose the wrong order."], "values": {"plasma_frequency_eV": 5.62, "rms_fermi_velocity_1e5_m_per_s": 3.55, "resistivity_times_mean_free_path_1e-16_ohm_m2": 8.4, "lowest_plasma_frequency_eV": 5.4, "highest_plasma_frequency_eV": 5.78, "resistivity_times_mean_free_path_along_best_axis_1e-16_ohm_m2": 8.1, "resistivity_times_mean_free_path_along_worst_axis_1e-16_ohm_m2": 8.95, "spin_polarisation_of_current_percent": 71}, "structure": {"cell": {"a": 8.146, "b": 4.994, "c": 8.63}, "sites": [["Fe", "2a", 0, 0, 0], ["Ni", "2b", 0.5, 0, 0.1662], ["Ni", "2b", 0.5, 0, 0.6657], ["Ni", "4c", 0.2503, 0, 0.8328], ["Ni", "4c", 0.2556, 0, 0.3297], ["Ni", "4d", 0, 0.2491, 0.2486], ["Ni", "4e", 0.5, 0.2504, 0.9148], ["Ni", "8f", 0.256, 0.2454, 0.083], ["Pd", "2a", 0, 0, 0.4987]], "relaxed_in": "r²SCAN", "starting_structure": "a calculated one from the Alexandria database"}, "ground_state": {"method": "r²SCAN", "program": "dft", "energy_above_hull_meV_per_atom": 51, "magnetic_order": "ferromagnetic"}, "notes_on_the_results": {"notes": ["The plasma frequency is 5.78 eV along c, 5.67 along b and 5.40 along a, with a root mean square of 5.62.", "The resistivity times λ is 8.10 × 10⁻¹⁶ Ω m² along c, 8.19 along b and 8.95 along a, with a harmonic mean of 8.40.", "The mean plasma frequency is 5.20 eV for the majority spin and 2.14 eV for the minority spin, which add in squares. In these sums the two spins have 0.14 and 0.91 states per eV and atom, with root-mean-square velocities of 8.91 and 1.45 × 10⁵ m/s. With one relaxation time, the current's spin polarisation is 71%, in favour of the majority spin."]}, "run_times": {"this_property": ["r²SCAN single point with band energies, 34 runs (16 atoms, 1,200 k-points, spin-polarised): from 2.1 min (bands at 93 k-points) to 8.7 min (bands at 160 k-points) on 16 vCPUs, summing to 2.2 h.", "BoltzTraP2, band interpolation and Boltzmann transport, 4 runs (16 atoms, 30 bands): from 51 s (207 irreducible k-points) to 60 s (1,379 irreducible k-points) on 4 vCPUs (Intel Xeon), summing to 3.6 min.", "BoltzTraP2, band interpolation and Boltzmann transport (16 atoms, 31 bands, 3,726 irreducible k-points): 1.9 min on 32 vCPUs (Intel Xeon).", "Together these used 37 vCPU-hours."]}}